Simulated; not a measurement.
{"formula": "CeW2Si2C", "space_group": "P4/mmm", "property": "Bader charges", "method": {"name": "r²SCAN, with Bader's analysis of the density", "program": "our DFT code", "known_error": "In our tests on over 100 crystals, our DFT code's and VASP's mean charges of an element differed by 0.01 e in the median, and by about 0.3 e at most, in perchlorates, where our DFT code's match a calculation with all the electrons."}, "notes": ["A Bader charge is not an oxidation state: in a salt it's usually smaller, and in an alloy it also counts how the atoms share the space.", "Our own script averages the atoms' charges, and gives any maximum of the density on a bond between two like atoms of a non-metal or metalloid to those atoms.", "Electrons between the atoms, as in an electride, count as an atom's unless the density has a maximum there.", "The values leave out spin–orbit coupling.", "The remaining notes are on the crystal's structure and ground state.", "r²SCAN leaves the 4f electron of trivalent Ce at the Fermi level, which can make an insulator a metal. A partly filled 4f shell has several states in r²SCAN, and a calculation can end in one that is up to 0.1 eV per atom above the lowest.", "r²SCAN can give a metal moments that are too large, or that the real one lacks, and can choose the wrong order."], "values": {"mean_charges_e": {"Ce": 1.54, "W": 0.67, "Si": -0.63, "C": -1.62}, "mean_basin_volumes_Å3": {"Ce": 19.1, "W": 15.5, "Si": 17.4, "C": 10.6}}, "structure": {"cell": {"a": 4.211, "c": 5.383}, "sites": [["Ce", "1a", 0, 0, 0], ["W", "2e", 0, 0.5, 0.5], ["Si", "2h", 0.5, 0.5, 0.22], ["C", "1b", 0, 0, 0.5]], "relaxed_in": "r²SCAN", "starting_structure": "a calculated one, made by putting other elements into a structure from the Materials Project or the Crystallography Open Database and relaxing it with the learned potential PET-OMat"}, "ground_state": {"method": "r²SCAN", "program": "our DFT code", "energy_above_hull_meV_per_atom": 0, "magnetic_order": "antiferromagnetic"}, "run_times": {"this_property": ["Our DFT code, r²SCAN single point with Bader charges (12 atoms, 432 k-points, spin-polarised): 30 s on 16 vCPUs (Intel Xeon)."]}}